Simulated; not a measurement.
{"formula": "LaCu3Se3", "space_group": "R-3", "property": "effective masses", "method": {"name": "r²SCAN without spin–orbit coupling or phonons, as the bare bands' conductivity masses, averaged over each edge's carriers at 300 K", "program": "The DFT code and BoltzTraP2 26.3.1", "known_error": "In our tests against HSE06 with spin–orbit coupling, r²SCAN's mean masses were 8% off for the electrons of 12 semiconductors and 13% off for the holes of nine, which were mostly too light."}, "notes": ["A carrier's mass is the harmonic mean over directions.", "The distance to the next band is the least at one k-point, among the states within 0.1 eV of the edge.", "Spin–orbit coupling splits a degenerate valence top, and can make the holes' density-of-states mass lighter.", "Coordinates of k are in the reciprocal axes of the conventional cell.", "The remaining notes are on the crystal's structure and ground state.", "r²SCAN puts Cu's and Ag's filled d levels too high, so such a compound's gap is typically 0.6 to 1.1 eV too narrow, and can close."], "structure": {"cell": {"a": 7.06, "c": 20.625}, "sites": [["La", "6c", 0, 0, 0.1665], ["Cu", "18f", 0.0034, 0.3521, 0.6249], ["Se", "18f", 0.0011, 0.3233, 0.4123]], "relaxed_in": "r²SCAN", "starting_structure": "a calculated one from the Alexandria database"}, "values": {"electron_mass_mₑ": 0.88, "electron_masses_by_direction_mₑ": {"in the ab plane": 0.93, "along c": 0.81}, "electron_density_of_states_mass_mₑ": 2.1, "effective_density_of_conduction_states_at_300_K_per_cm3": 7.6e+19, "conduction_bottom_at": "zone-boundary point k = (0.5, 0, 0.5)", "distance_to_the_next_conduction_band_eV": 0.21, "hole_mass_mₑ": 0.7, "hole_masses_by_direction_mₑ": {"in the ab plane": 0.58, "along c": 1.2}, "hole_density_of_states_mass_mₑ": 1.3, "effective_density_of_valence_states_at_300_K_per_cm3": 3.8e+19, "valence_top_at": "Γ", "distance_to_the_next_valence_band_eV": 0.0}, "ground_state": {"method": "r²SCAN", "program": "dft", "energy_above_hull_meV_per_atom": 38, "magnetic_order": "none"}, "notes_on_the_results": {"notes": ["Two bands meet at the valence top, to within 5 meV."]}, "run_times": {"this_property": ["r²SCAN single point with band energies (14 atoms, 50 k-points, bands at 36 k-points): 22 s on 4 vCPUs (AMD EPYC).", "r²SCAN single point with band energies, 5 runs (14 atoms, 50 k-points): from 25 s (bands at 270 k-points) to 33 s (bands at 320 k-points) on 16 vCPUs (AMD EPYC), summing to 2.5 min.", "BoltzTraP2, band interpolation and Boltzmann transport (14 atoms, 6 bands, 797 irreducible k-points): 34 s on 4 vCPUs (AMD EPYC).", "Together these used 43 vCPU-minutes."]}}